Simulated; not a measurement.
{"material": "amorphous HfO₂ on 3C-SiC", "family": "amorphous insulators on silicon, germanium and other cubic channels", "design": {"channel": "3C-SiC", "host": "Hf", "guest": "Hf", "share": 0.1, "nitrogen": 0}, "what": "one periodic stack of amorphous HfO₂ and 3C-SiC(001), with two interfaces", "formula": "Hf26C60O72Si70", "method": "A stack is periodic, with two abrupt interfaces on 3C-SiC(001), and has no native oxide, interlayer, hydrogen or fixed charge. Both of the channel's faces end in Si. The insulator has just enough extra anions to take the electrons of the faces' cut bonds. The insulator was melted and quenched between the faces by the learned potential PET-MAD, with every mass set to 25 u, under restraints that keep the channel whole, its back bonds free of anions, the anions apart and the film unpolarised. Then r²SCAN relaxed it for up to about eight steps at one k-point, with the channel's inner planes held, and lined up the two sides by the potentials at their atoms. The insulator's edges are medians over 6 cells of the glass alone, which PET-MAD quenched and r²SCAN relaxed. They are from PBE0 with 1/ε∞ of exact exchange, in one snapshot of PET-MAD's zero-point and 300 K vibrations. The channel's edges are HSE06's at r²SCAN's lattice, with the valence edge raised as spin–orbit coupling raises r²SCAN's. The code is our DFT code, but for the channel's lattice and spin–orbit shift and the glass's ε∞, which are VASP's.", "check_against_measurements": {"summary": "This method failed its check, against internal photoemission from one group on 12 channels and photoemission from seven groups on silicon. Between channels, a change in the insulator's conduction edge over the channel's valence edge was 0.68 eV off (root mean square), where 0.5 was allowed and predicting no change gives 0.70. A change of insulator was 0.69 eV off for electrons, against 0.64, and 0.87 for holes, against 0.92. Without silica, both were about twice as far off as predicting no change. Against internal photoemission, the conduction edges of insulators other than silica lay 0.5 eV too low on silicon, on average, and 0.5 eV too high on germanium. Barriers for holes were 0.7 eV too high on average, and Al₂O₃'s and HfO₂'s on silicon 0.9 to 2.3 eV too high. Nine of the alloy channels weren't compared, SiGe among them. The channel's gap, which the barrier for electrons subtracts, is unchecked, as are the density, the permittivity and the bonds.", "properties": {}}, "caveats": ["The potential feels no long-range field, and it sets where the ions near the interface end up, and so the interface's dipole. Melting eight pairs again in r²SCAN moved their mean barriers by up to 0.7 eV, and the standard errors leave that out.", "A stack has a gap if r²SCAN gives it over 0.3 eV at its one k-point. The others are averaged in, and the mean is unsound if they are the majority.", "By our own rule, a cell is partly crystallised if its cations' strongest Bragg peak is over half a perfect crystal's. Glassy ones have 0.15 to 0.4 of it, and some lie between.", "The hybrid's gaps of these glasses can miss those of real films by about 2 eV either way. Silica's is 9.9 eV against a measured 8.9 (Afanas'ev and Stesmans, 2000)."], "this_stack": {"electron_barrier_ev": 2.234, "hole_barrier_ev": 1.776, "r2scan_gap_at_one_k_point_ev": 2.68}, "mean_of_all_stacks": {"electron_barrier_ev": 2.367, "hole_barrier_ev": 1.643, "percent_with_a_gap": 100.0}, "partly_crystallised": false, "strongest_bragg_peak_of_the_cations": 0.336, "mean_atom_of_the_channel_faces": {"bonds_to_insulator_anions": 2.05, "bonds_to_insulator_cations": 0.0, "bonds_along_the_face": 0.0, "share_with_under_four_bonds": 0.0}, "largest_force_left_ev_angstrom": 0.113, "quench_ps": 13.8, "structure_from_learned_potential": {"lattice_angstrom": [[8.708, 4.354, 0.0], [-4.354, 8.708, 0.0], [0.0, 0.0, 30.161]], "sites_fractional": [["Si", 0.004, 0.0005, 0.4322], ["Si", 0.3006, 0.1004, 0.4321], ["Si", 0.1912, 0.3989, 0.4324], ["Si", 0.4791, 0.4933, 0.4299], ["Si", 0.4199, 0.8046, 0.4295], ["Si", 0.7049, 0.9, 0.4309], ["Si", 0.5977, 0.1996, 0.4323], ["Si", 0.8954, 0.3001, 0.4326], ["Si", 0.7617, 0.5931, 0.4379], ["Si", 0.1335, 0.7185, 0.4392], ["C", 0.2464, 0.25, 0.397], ["C", 0.3547, 0.9528, 0.3962], ["C", 0.4501, 0.6491, 0.3947], ["C", 0.5444, 0.3462, 0.3962], ["C", 0.6523, 0.0506, 0.397], ["C", 0.7493, 0.7458, 0.3979], ["C", 0.8425, 0.4539, 0.4002], ["C", 0.9485, 0.1499, 0.3976], ["C", 0.0558, 0.8493, 0.3987], ["C", 0.1467, 0.5571, 0.4005], ["Si", 0.0986, 0.1997, 0.3608], ["Si", 0.2025, 0.9007, 0.3608], ["Si", 0.297, 0.6012, 0.3608], ["Si", 0.3965, 0.2981, 0.3603], ["Si", 0.5022, 0.0016, 0.3602], ["Si", 0.6008, 0.6988, 0.36], ["Si", 0.6968, 0.3999, 0.3613], ["Si", 0.8005, 0.1003, 0.3606], ["Si", 0.9028, 0.7964, 0.3624], ["Si", 0.9962, 0.5049, 0.3633], ["C", 0.15, 0.05, 0.3248], ["C", 0.45, 0.15, 0.3248], ["C", 0.35, 0.45, 0.3248], ["C", 0.65, 0.55, 0.3248], ["C", 0.55, 0.85, 0.3248], ["C", 0.85, 0.95, 0.3248], ["C", 0.75, 0.25, 0.3248], ["C", 0.05, 0.35, 0.3248], ["C", 0.95, 0.65, 0.3248], ["C", 0.25, 0.75, 0.3248], ["Si", 0.0, 0.0, 0.2887], ["Si", 0.3, 0.1, 0.2887], ["Si", 0.2, 0.4, 0.2887], ["Si", 0.5, 0.5, 0.2887], ["Si", 0.4, 0.8, 0.2887], ["Si", 0.7, 0.9, 0.2887], ["Si", 0.6, 0.2, 0.2887], ["Si", 0.9, 0.3, 0.2887], ["Si", 0.8, 0.6, 0.2887], ["Si", 0.1, 0.7, 0.2887], ["C", 0.25, 0.25, 0.2526], ["C", 0.35, 0.95, 0.2526], ["C", 0.45, 0.65, 0.2526], ["C", 0.55, 0.35, 0.2526], ["C", 0.65, 0.05, 0.2526], ["C", 0.75, 0.75, 0.2526], ["C", 0.85, 0.45, 0.2526], ["C", 0.95, 0.15, 0.2526], ["C", 0.05, 0.85, 0.2526], ["C", 0.15, 0.55, 0.2526], ["Si", 0.1, 0.2, 0.2165], ["Si", 0.2, 0.9, 0.2165], ["Si", 0.3, 0.6, 0.2165], ["Si", 0.4, 0.3, 0.2165], ["Si", 0.5, 1.0, 0.2165], ["Si", 0.6, 0.7, 0.2165], ["Si", 0.7, 0.4, 0.2165], ["Si", 0.8, 0.1, 0.2165], ["Si", 0.9, 0.8, 0.2165], ["Si", 1.0, 0.5, 0.2165], ["C", 0.15, 0.05, 0.1804], ["C", 0.45, 0.15, 0.1804], ["C", 0.35, 0.45, 0.1804], ["C", 0.65, 0.55, 0.1804], ["C", 0.55, 0.85, 0.1804], ["C", 0.85, 0.95, 0.1804], ["C", 0.75, 0.25, 0.1804], ["C", 0.05, 0.35, 0.1804], ["C", 0.95, 0.65, 0.1804], ["C", 0.25, 0.75, 0.1804], ["Si", 0.0, 0.0, 0.1444], ["Si", 0.3, 0.1, 0.1444], ["Si", 0.2, 0.4, 0.1444], ["Si", 0.5, 0.5, 0.1444], ["Si", 0.4, 0.8, 0.1444], ["Si", 0.7, 0.9, 0.1444], ["Si", 0.6, 0.2, 0.1444], ["Si", 0.9, 0.3, 0.1444], ["Si", 0.8, 0.6, 0.1444], ["Si", 0.1, 0.7, 0.1444], ["C", 0.25, 0.25, 0.1083], ["C", 0.35, 0.95, 0.1083], ["C", 0.45, 0.65, 0.1083], ["C", 0.55, 0.35, 0.1083], ["C", 0.65, 0.05, 0.1083], ["C", 0.75, 0.75, 0.1083], ["C", 0.85, 0.45, 0.1083], ["C", 0.95, 0.15, 0.1083], ["C", 0.05, 0.85, 0.1083], ["C", 0.15, 0.55, 0.1083], ["Si", 0.0956, 0.2004, 0.069], ["Si", 0.1973, 0.9038, 0.0737], ["Si", 0.3031, 0.5958, 0.0716], ["Si", 0.4016, 0.3018, 0.0697], ["Si", 0.5002, 0.0004, 0.0742], ["Si", 0.5983, 0.7003, 0.0737], ["Si", 0.6963, 0.4012, 0.0709], ["Si", 0.8021, 0.1032, 0.0714], ["Si", 0.8994, 0.8026, 0.0748], ["Si", 0.9998, 0.4953, 0.0713], ["C", 0.1418, 0.0463, 0.0336], ["C", 0.4507, 0.1445, 0.0372], ["C", 0.3545, 0.4502, 0.0283], ["C", 0.6462, 0.5575, 0.0352], ["C", 0.5485, 0.8503, 0.0391], ["C", 0.8525, 0.948, 0.0373], ["C", 0.7462, 0.2517, 0.0331], ["C", 0.0462, 0.3475, 0.0284], ["C", 0.9469, 0.6535, 0.0406], ["C", 0.2529, 0.7535, 0.0412], ["Si", 0.9966, 0.9709, 0.9956], ["Si", 0.3006, 0.092, 0.0026], ["Si", 0.2027, 0.3912, 0.9895], ["Si", 0.5015, 0.5368, 0.993], ["Si", 0.3933, 0.8139, 0.0049], ["Si", 0.7003, 0.8939, 0.0058], ["Si", 0.6008, 0.1726, 0.9999], ["Si", 0.8775, 0.3259, 0.9923], ["Si", 0.7994, 0.616, 0.0038], ["Si", 0.1024, 0.7005, 0.0107], ["O", 0.7346, 0.4097, 0.6234], ["O", 0.7236, 0.0452, 0.8799], ["O", 0.0622, 0.7311, 0.4867], ["Hf", 0.7398, 0.2265, 0.6615], ["O", 0.0791, 0.8276, 0.725], ["O", 0.7576, 0.0417, 0.6231], ["O", 0.4168, 0.9665, 0.8643], ["Hf", 0.8309, 0.5905, 0.6329], ["O", 0.928, 0.644, 0.5804], ["O", 0.9288, 0.0009, 0.9474], ["O", 0.9221, 0.674, 0.9053], ["O", 0.8013, 0.3271, 0.7187], ["O", 0.4782, 0.8821, 0.6881], ["Hf", 0.9067, 0.7629, 0.5279], ["O", 0.1927, 0.4073, 0.9334], ["O", 0.6105, 0.6604, 0.6185], ["O", 0.4773, 0.8876, 0.7814], ["O", 0.5613, 0.8526, 0.457], ["O", 0.5606, 0.2521, 0.9556], ["O", 0.9868, 0.8874, 0.8487], ["O", 0.4647, 0.4624, 0.7845], ["O", 0.5716, 0.5076, 0.9445], ["O", 0.1514, 0.0504, 0.4568], ["O", 0.2722, 0.1806, 0.63], ["Hf", 0.5858, 0.9415, 0.8341], ["O", 0.6162, 0.1518, 0.5399], ["O", 0.0911, 0.9301, 0.6274], ["O", 0.2621, 0.0357, 0.7124], ["O", 0.4324, 0.6832, 0.975], ["O", 0.6308, 0.1151, 0.7058], ["O", 0.1704, 0.4752, 0.8565], ["O", 0.8524, 0.9458, 0.4592], ["Hf", 0.1438, 0.3444, 0.6418], ["O", 0.6524, 0.0253, 0.977], ["O", 0.4489, 0.1504, 0.457], ["O", 0.751, 0.7585, 0.9753], ["O", 0.3495, 0.951, 0.9764], ["Hf", 0.6854, 0.239, 0.9033], ["O", 0.2813, 0.2462, 0.8164], ["Hf", 0.3824, 0.4666, 0.7187], ["O", 0.6982, 0.4084, 0.865], ["O", 0.682, 0.778, 0.8679], ["O", 0.432, 0.3846, 0.5717], ["O", 0.4347, 0.5976, 0.8567], ["Hf", 0.6105, 0.8582, 0.6387], ["O", 0.8095, 0.7845, 0.6627], ["O", 0.3117, 0.4662, 0.6531], ["O", 0.1717, 0.1052, 0.8885], ["Hf", 0.9687, 0.9119, 0.6767], ["O", 0.9703, 0.9821, 0.543], ["O", 0.3915, 0.2499, 0.7359], ["O", 0.4839, 0.0024, 0.6141], ["O", 0.6373, 0.1356, 0.7997], ["Hf", 0.4817, 0.2728, 0.8038], ["O", 0.1872, 0.9982, 0.7911], ["Hf", 0.8021, 0.1293, 0.7547], ["O", 0.2887, 0.7573, 0.458], ["O", 0.044, 0.3485, 0.4581], ["Hf", 0.7719, 0.0415, 0.5578], ["O", 0.7259, 0.8528, 0.5524], ["O", 0.0193, 0.2428, 0.5991], ["O", 0.8498, 0.486, 0.9753], ["O", 0.9353, 0.6053, 0.77], ["O", 0.2089, 0.764, 0.8973], ["Hf", 0.9793, 0.4302, 0.737], ["Hf", 0.9883, 0.7967, 0.7844], ["O", 0.9788, 0.2326, 0.7745], ["Hf", 0.3083, 0.8582, 0.7478], ["O", 0.6135, 0.5368, 0.4579], ["Hf", 0.1212, 0.0732, 0.5815], ["Hf", 0.6097, 0.5807, 0.8844], ["Hf", 0.1855, 0.1857, 0.7586], ["Hf", 0.4435, 0.1812, 0.5735], ["O", 0.1409, 0.5744, 0.9788], ["O", 0.7477, 0.2473, 0.4577], ["O", 0.8223, 0.639, 0.4846], ["O", 0.1976, 0.7534, 0.8059], ["O", 0.2816, 0.1009, 0.5442], ["O", 0.8495, 0.2566, 0.944], ["O", 0.8971, 0.0917, 0.694], ["O", 0.4705, 0.2654, 0.8724], ["O", 0.338, 0.4457, 0.4574], ["Hf", 0.2142, 0.9297, 0.8579], ["Hf", 0.4305, 0.0931, 0.6776], ["O", 0.2633, 0.226, 0.9736], ["O", 0.0653, 0.826, 0.9788], ["Hf", 0.1094, 0.5993, 0.9093], ["O", 0.536, 0.2494, 0.6398], ["O", 0.5561, 0.4892, 0.6909], ["Hf", 0.2878, 0.5667, 0.8094], ["O", 0.8382, 0.9321, 0.7697], ["O", 0.1085, 0.2802, 0.7004], ["Hf", 0.519, 0.4658, 0.6247], ["O", 0.9838, 0.4994, 0.6694], ["Hf", 0.8603, 0.8726, 0.8989], ["O", 0.332, 0.6534, 0.7408], ["O", 0.1829, 0.4366, 0.7618], ["Hf", 0.2647, 0.2782, 0.8848]]}, "structure_after_r2scan": {"lattice_angstrom": [[8.708, 4.354, 0.0], [-4.354, 8.708, 0.0], [0.0, 0.0, 30.161]], "sites_fractional": [["Si", 0.0054, 0.0012, 0.4323], ["Si", 0.3023, 0.1008, 0.4321], ["Si", 0.1929, 0.3992, 0.4318], ["Si", 0.4808, 0.4937, 0.4297], ["Si", 0.42, 0.8054, 0.4294], ["Si", 0.7056, 0.9008, 0.4313], ["Si", 0.5993, 0.2004, 0.4322], ["Si", 0.8967, 0.3013, 0.432], ["Si", 0.7628, 0.5948, 0.4381], ["Si", 0.1354, 0.7141, 0.4379], ["C", 0.2477, 0.2499, 0.3969], ["C", 0.3553, 0.9533, 0.3961], ["C", 0.4509, 0.6497, 0.3948], ["C", 0.5453, 0.3467, 0.3961], ["C", 0.653, 0.0509, 0.3971], ["C", 0.75, 0.7469, 0.3982], ["C", 0.8439, 0.4557, 0.4], ["C", 0.9495, 0.15, 0.3974], ["C", 0.0558, 0.8486, 0.3991], ["C", 0.1489, 0.5563, 0.3995], ["Si", 0.0994, 0.1997, 0.3609], ["Si", 0.2027, 0.9007, 0.3611], ["Si", 0.2985, 0.6014, 0.3607], ["Si", 0.3975, 0.2982, 0.3604], ["Si", 0.5028, 0.0019, 0.3604], ["Si", 0.6014, 0.699, 0.3602], ["Si", 0.6976, 0.4007, 0.3615], ["Si", 0.801, 0.1004, 0.3608], ["Si", 0.9029, 0.7967, 0.3625], ["Si", 0.9972, 0.5048, 0.3631], ["C", 0.15, 0.05, 0.3248], ["C", 0.45, 0.15, 0.3248], ["C", 0.35, 0.45, 0.3248], ["C", 0.65, 0.55, 0.3248], ["C", 0.55, 0.85, 0.3248], ["C", 0.85, 0.95, 0.3248], ["C", 0.75, 0.25, 0.3248], ["C", 0.05, 0.35, 0.3248], ["C", 0.95, 0.65, 0.3248], ["C", 0.25, 0.75, 0.3248], ["Si", 0.0, 0.0, 0.2887], ["Si", 0.3, 0.1, 0.2887], ["Si", 0.2, 0.4, 0.2887], ["Si", 0.5, 0.5, 0.2887], ["Si", 0.4, 0.8, 0.2887], ["Si", 0.7, 0.9, 0.2887], ["Si", 0.6, 0.2, 0.2887], ["Si", 0.9, 0.3, 0.2887], ["Si", 0.8, 0.6, 0.2887], ["Si", 0.1, 0.7, 0.2887], ["C", 0.25, 0.25, 0.2526], ["C", 0.35, 0.95, 0.2526], ["C", 0.45, 0.65, 0.2526], ["C", 0.55, 0.35, 0.2526], ["C", 0.65, 0.05, 0.2526], ["C", 0.75, 0.75, 0.2526], ["C", 0.85, 0.45, 0.2526], ["C", 0.95, 0.15, 0.2526], ["C", 0.05, 0.85, 0.2526], ["C", 0.15, 0.55, 0.2526], ["Si", 0.1, 0.2, 0.2165], ["Si", 0.2, 0.9, 0.2165], ["Si", 0.3, 0.6, 0.2165], ["Si", 0.4, 0.3, 0.2165], ["Si", 0.5, 1.0, 0.2165], ["Si", 0.6, 0.7, 0.2165], ["Si", 0.7, 0.4, 0.2165], ["Si", 0.8, 0.1, 0.2165], ["Si", 0.9, 0.8, 0.2165], ["Si", 1.0, 0.5, 0.2165], ["C", 0.15, 0.05, 0.1804], ["C", 0.45, 0.15, 0.1804], ["C", 0.35, 0.45, 0.1804], ["C", 0.65, 0.55, 0.1804], ["C", 0.55, 0.85, 0.1804], ["C", 0.85, 0.95, 0.1804], ["C", 0.75, 0.25, 0.1804], ["C", 0.05, 0.35, 0.1804], ["C", 0.95, 0.65, 0.1804], ["C", 0.25, 0.75, 0.1804], ["Si", 0.0, 0.0, 0.1444], ["Si", 0.3, 0.1, 0.1444], ["Si", 0.2, 0.4, 0.1444], ["Si", 0.5, 0.5, 0.1444], ["Si", 0.4, 0.8, 0.1444], ["Si", 0.7, 0.9, 0.1444], ["Si", 0.6, 0.2, 0.1444], ["Si", 0.9, 0.3, 0.1444], ["Si", 0.8, 0.6, 0.1444], ["Si", 0.1, 0.7, 0.1444], ["C", 0.25, 0.25, 0.1083], ["C", 0.35, 0.95, 0.1083], ["C", 0.45, 0.65, 0.1083], ["C", 0.55, 0.35, 0.1083], ["C", 0.65, 0.05, 0.1083], ["C", 0.75, 0.75, 0.1083], ["C", 0.85, 0.45, 0.1083], ["C", 0.95, 0.15, 0.1083], ["C", 0.05, 0.85, 0.1083], ["C", 0.15, 0.55, 0.1083], ["Si", 0.0969, 0.1994, 0.069], ["Si", 0.1974, 0.9007, 0.0734], ["Si", 0.304, 0.5949, 0.0715], ["Si", 0.4025, 0.3007, 0.0698], ["Si", 0.501, 0.9996, 0.0738], ["Si", 0.5986, 0.7001, 0.0735], ["Si", 0.6971, 0.4008, 0.071], ["Si", 0.8025, 0.1018, 0.0713], ["Si", 0.9005, 0.8014, 0.0744], ["Si", 0.0008, 0.4945, 0.0713], ["C", 0.1428, 0.0435, 0.034], ["C", 0.4516, 0.144, 0.0368], ["C", 0.3581, 0.4486, 0.0289], ["C", 0.6475, 0.557, 0.0357], ["C", 0.5493, 0.8493, 0.0386], ["C", 0.8537, 0.9467, 0.0366], ["C", 0.7475, 0.2511, 0.0337], ["C", 0.0504, 0.3469, 0.0288], ["C", 0.9483, 0.6517, 0.0404], ["C", 0.2523, 0.7502, 0.0405], ["Si", 0.0002, 0.9687, 0.9956], ["Si", 0.3008, 0.0888, 0.0031], ["Si", 0.2129, 0.3897, 0.9894], ["Si", 0.5045, 0.5351, 0.9935], ["Si", 0.394, 0.8108, 0.0047], ["Si", 0.7018, 0.8923, 0.0049], ["Si", 0.6026, 0.1732, 0.0], ["Si", 0.8834, 0.3241, 0.9944], ["Si", 0.8005, 0.6134, 0.0042], ["Si", 0.1027, 0.6947, 0.0094], ["O", 0.7712, 0.3901, 0.622], ["O", 0.7488, 0.032, 0.8813], ["O", 0.0662, 0.706, 0.4858], ["Hf", 0.7752, 0.2147, 0.662], ["O", 0.1274, 0.8033, 0.7248], ["O", 0.7867, 0.0344, 0.6231], ["O", 0.4414, 0.9487, 0.867], ["Hf", 0.8643, 0.5713, 0.6333], ["O", 0.954, 0.6199, 0.5791], ["O", 0.942, 0.9996, 0.9461], ["O", 0.944, 0.66, 0.9037], ["O", 0.8398, 0.3125, 0.7201], ["O", 0.5276, 0.867, 0.6863], ["Hf", 0.9232, 0.7459, 0.5295], ["O", 0.2426, 0.414, 0.9335], ["O", 0.647, 0.6363, 0.6184], ["O", 0.511, 0.8824, 0.7825], ["O", 0.5612, 0.8531, 0.4568], ["O", 0.5693, 0.2516, 0.9548], ["O", 0.0125, 0.8774, 0.8468], ["O", 0.5045, 0.442, 0.7852], ["O", 0.5792, 0.5069, 0.9457], ["O", 0.1528, 0.0516, 0.4567], ["O", 0.305, 0.1587, 0.6293], ["Hf", 0.6114, 0.9293, 0.8374], ["O", 0.6427, 0.1309, 0.5381], ["O", 0.1171, 0.9121, 0.6311], ["O", 0.3038, 0.0178, 0.7126], ["O", 0.4329, 0.6792, 0.9752], ["O", 0.6673, 0.1067, 0.7074], ["O", 0.2024, 0.4617, 0.8554], ["O", 0.854, 0.9479, 0.4597], ["Hf", 0.1816, 0.3243, 0.641], ["O", 0.6555, 0.0259, 0.9767], ["O", 0.4505, 0.1512, 0.4568], ["O", 0.754, 0.7554, 0.9747], ["O", 0.3497, 0.9485, 0.9767], ["Hf", 0.7059, 0.2251, 0.9054], ["O", 0.3164, 0.2324, 0.8158], ["Hf", 0.4239, 0.449, 0.7188], ["O", 0.7297, 0.3978, 0.8701], ["O", 0.7106, 0.7674, 0.8678], ["O", 0.4587, 0.3616, 0.5717], ["O", 0.47, 0.5838, 0.8568], ["Hf", 0.652, 0.8388, 0.6335], ["O", 0.8464, 0.769, 0.6611], ["O", 0.3496, 0.4458, 0.6539], ["O", 0.2018, 0.1014, 0.8872], ["Hf", 0.9992, 0.8953, 0.6819], ["O", 0.9959, 0.9581, 0.5442], ["O", 0.4291, 0.233, 0.7359], ["O", 0.5156, 0.9824, 0.6124], ["O", 0.6789, 0.1168, 0.8001], ["Hf", 0.5173, 0.2513, 0.8017], ["O", 0.2219, 0.9821, 0.7912], ["Hf", 0.841, 0.1153, 0.7536], ["O", 0.2877, 0.7597, 0.4575], ["O", 0.0454, 0.3497, 0.4571], ["Hf", 0.8017, 0.0316, 0.5587], ["O", 0.7484, 0.8417, 0.5607], ["O", 0.0525, 0.2218, 0.5991], ["O", 0.849, 0.4817, 0.9761], ["O", 0.9758, 0.5882, 0.7698], ["O", 0.2255, 0.757, 0.8981], ["Hf", 0.0197, 0.4133, 0.7364], ["Hf", 0.0308, 0.778, 0.7835], ["O", 0.0189, 0.2167, 0.7739], ["Hf", 0.3461, 0.8414, 0.7481], ["O", 0.6151, 0.5362, 0.4577], ["Hf", 0.1503, 0.0494, 0.5836], ["Hf", 0.6418, 0.571, 0.8874], ["Hf", 0.2236, 0.1697, 0.7579], ["Hf", 0.4705, 0.1575, 0.5728], ["O", 0.1381, 0.5657, 0.9774], ["O", 0.7496, 0.2495, 0.4567], ["O", 0.8177, 0.6439, 0.4856], ["O", 0.2352, 0.7374, 0.8067], ["O", 0.3076, 0.0736, 0.5446], ["O", 0.8658, 0.2492, 0.9468], ["O", 0.9336, 0.0843, 0.6914], ["O", 0.503, 0.2459, 0.8705], ["O", 0.339, 0.4466, 0.4568], ["Hf", 0.2393, 0.922, 0.8584], ["Hf", 0.473, 0.0703, 0.677], ["O", 0.2591, 0.2213, 0.9741], ["O", 0.0652, 0.8215, 0.9783], ["Hf", 0.1339, 0.5878, 0.9075], ["O", 0.5707, 0.2282, 0.638], ["O", 0.5974, 0.4609, 0.6899], ["Hf", 0.3275, 0.5503, 0.809], ["O", 0.8957, 0.9144, 0.7581], ["O", 0.1483, 0.2628, 0.6997], ["Hf", 0.5531, 0.4424, 0.6236], ["O", 0.0199, 0.4811, 0.6689], ["Hf", 0.8882, 0.8619, 0.8984], ["O", 0.3803, 0.6371, 0.7425], ["O", 0.2239, 0.4212, 0.7603], ["Hf", 0.2989, 0.2725, 0.8845]]}, "definitions": "The barrier for holes is the channel's valence edge less the insulator's, and that for electrons is the insulator's conduction edge less the channel's. By our own rule, the glass's valence edge passes over one filled level for every 20 anions, which in oxides usually puts it 0.2 to 0.7 eV under the highest, and with nitrogen can put it further. Its conduction edge passes over up to as many empty levels that are spread over fewer than ten atoms.", "run_times": ["r²SCAN and HSE06 on the channel's crystal in our DFT code (8 atoms): 9 s on 16 vCPUs (AMD EPYC).", "melt, quench and vibrations of the glass with PET-MAD, 6 runs (99 atoms): 858 to 1,550 s each on 4 vCPUs (AMD EPYC, Intel Xeon).", "r²SCAN relaxation of the glass in our DFT code, 6 runs (99 atoms): 121 to 575 s each on 16 vCPUs (AMD EPYC, Intel Xeon).", "levels of the glass in our DFT code, once with HSE06 and twice with dielectric-dependent PBE0, 6 runs (99 atoms): 457 to 883 s each on 16 vCPUs (AMD EPYC, Intel Xeon).", "melt and quench of the insulator on the channel with PET-MAD, 10 runs (228 atoms): 994 to 1,746 s each on 16 vCPUs (AMD EPYC).", "r²SCAN relaxation of the stack in our DFT code, 10 runs (228 atoms): 122 to 511 s each on 16 vCPUs (AMD EPYC, Intel Xeon)."]}